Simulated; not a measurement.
{"formula": "Ge2Nb2O7", "space_group": "P2_1", "property": "spontaneous polarisation and its reversal", "method": {"name": "r²SCAN, by the Berry phase along a path from a relaxed non-polar structure, at 0 K", "program": "The DFT code, with our own scripts for that structure, the path, the branch and the barrier", "known_error": "In our tests on 22 ferroelectric phases, the polarisation at 0 K was typically 28% from the one measured at finite temperature and usually too high, by half or more in all five with barriers under 5 meV per atom. At worst it was 6.6 times the measured one in SrBi₂Ta₂O₉ and 3.5 times in Sn₂P₂S₆, or 1.9 and 2.3 times other published values, which we took up only after seeing those misses. No measurement tests the barrier or the field."}, "notes": ["The polarisation is the change from the reference, a non-polar structure halfway to the reversed crystal, on the one branch that the Berry phase follows over 11 points of a path from there to the crystal, which are interpolated and not relaxed. It is the charge that this route carries, and one that moves other atoms, or turns whole molecules, can give another size or the opposite sign.", "The reference was relaxed with its symmetry held, and is given with its own axes, origin and order of sites.", "The ideal field comes from the path's steepest slope of the energy against the polarisation, with the whole crystal turning over at once. Real crystals switch at far lower fields, by moving the walls between domains, if they don't break down first.", "Of six far references that were found, DFT was given only the two that a learned potential, PET-OMat, chose after relaxing each itself. No value here is the potential's.", "References were sought only in the crystal's primitive cell. An antipolar order that needs a larger cell wasn't tried, and could lie far lower, even below the crystal.", "The remaining notes are on the crystal's structure and ground state.", "The gap in r²SCAN is typically 20 to 30% too narrow, by our tests."], "caution": "Some of these results are doubtful; see the notes after them.", "values": {"spontaneous_polarisation_μC_per_cm2": 34.6, "switching_barrier_upper_bound_meV_per_atom": 59.7, "polar_well_depth_upper_bound_meV_per_atom": -3.8, "ideal_switching_field_upper_bound_MV_per_cm": 137, "its_components_along_the_axes_μC_per_cm2": {"b": 34.6}, "quanta_between_branches_μC_per_cm2": {"b": 15.1}, "shifts_along_the_polarisation_Å": {"Ge1": -0.5, "Ge2": 0.36, "Ge3": 0.75, "Ge4": 0.3, "Nb1": 0.11, "Nb2": 0.06, "Nb3": 0.09, "Nb4": 0.23, "O1": 0.02, "O2": -0.34, "O3": -0.24, "O4": 0.34, "O5": 0.56, "O6": 0.06, "O7": -0.25, "O8": -0.37, "O9": 0.15, "O10": 0.29, "O11": -0.22, "O12": -0.23, "O13": 0.38, "O14": -0.13}, "reference_band_gap_eV": 1.89, "reference_energy_above_the_crystal_meV_per_atom": 11.8, "reference_structure": {"space_group": "P2_1/c", "cell": {"a": 13.696, "b": 5.596, "c": 8.08, "beta": 94.8}, "sites": [["Ge", "4e", 0.0593, 0.1847, 0.4115], ["Ge", "4e", 0.3554, 0.7253, 0.4114], ["Nb", "4e", 0.1865, 0.7471, 0.6799], ["Nb", "4e", 0.4015, 0.2389, 0.2123], ["O", "4e", 0.0757, 0.5484, 0.0984], ["O", "4e", 0.0964, 0.5266, 0.749], ["O", "4e", 0.2132, 0.6957, 0.4572], ["O", "4e", 0.2972, 0.5146, 0.2269], ["O", "4e", 0.3033, 0.5235, 0.7512], ["O", "4e", 0.3899, 0.2281, 0.9889], ["O", "4e", 0.4966, 0.5046, 0.244]]}}, "structure": {"cell": {"a": 7.908, "b": 5.698, "c": 13.452, "beta": 95.82}, "sites": [["Ge", "2a", 0.0774, 0, 0.0715], ["Ge", "2a", 0.1923, 0.6102, 0.3586], ["Ge", "2a", 0.3247, 0.1286, 0.5958], ["Ge", "2a", 0.3538, 0.5101, 0.9293], ["Nb", "2a", 0.0302, 0.5525, 0.6111], ["Nb", "2a", 0.088, 0.0291, 0.8146], ["Nb", "2a", 0.4249, 0.5402, 0.1739], ["Nb", "2a", 0.4659, 0.0509, 0.3753], ["O", "2a", 0.0007, 0.2704, 0.487], ["O", "2a", 0.0365, 0.7366, 0.7253], ["O", "2a", 0.0373, 0.2161, 0.6887], ["O", "2a", 0.0429, 0.8585, 0.9389], ["O", "2a", 0.117, 0.3212, 0.8929], ["O", "2a", 0.1957, 0.5865, 0.21], ["O", "2a", 0.2236, 0.9557, 0.3818], ["O", "2a", 0.276, 0.4787, 0.6078], ["O", "2a", 0.3141, 0.9937, 0.8087], ["O", "2a", 0.3675, 0.3721, 0.0581], ["O", "2a", 0.4493, 0.2485, 0.2711], ["O", "2a", 0.4638, 0.2357, 0.4909], ["O", "2a", 0.4762, 0.8125, 0.1086], ["O", "2a", 0.4804, 0.725, 0.3167]], "relaxed_in": "r²SCAN", "starting_structure": "a calculated one from the Alexandria database"}, "ground_state": {"method": "r²SCAN", "program": "dft", "energy_above_hull_meV_per_atom": 125, "magnetic_order": "none"}, "notes_on_the_results": {"notes": ["The shifts of the crystal's sites run from the reference to the crystal, and are measured from the mean of the O atoms. The largest shift in any direction is 0.99 Å, of Ge.", "The path has a hump, 43% of the way from the crystal to the reference. It may be far smaller or absent on a better path, and another route could be easier. Without the hump, the barrier would be the reference's own height.", "The path has a gap at every point that was calculated.", "Another reference, in space group P2_1/m, lies 20.7 meV per atom above the crystal. Its unrelaxed path's barrier is 60.3 meV per atom. It gives the same polarisation.", "The search went on to far references, which take a large shear, or a shift of over 1.2 Å for some atom or 0.56 Å as a root mean square. Their paths' values are printed only for comparison, since a real crystal may well not switch by so long a route.", "A far one, in space group Pmna, lies 60.1 meV per atom above the crystal. Its unrelaxed path's barrier is 100 meV per atom, and it carries 34.6 μC/cm².", "A far one, in space group P2_12_12, lies 3.8 meV per atom below the crystal, which is lower than any near one, and so sets the depth of the polar well. Its unrelaxed path's barrier is 108 meV per atom from the crystal's side and 112 from that lower structure's, and it carries 34.6 μC/cm².", "A far reference lies below the crystal, so the crystal is at best metastable."]}, "run_times": {"this_property": ["r²SCAN relaxation, 10 runs (44 atoms): from 16 s (24 k-points, 2 steps) to 1.9 min (18 k-points, 16 steps) on 16 vCPUs (Intel Xeon), summing to 9.0 min.", "r²SCAN single point, 2 runs: 22 s (22 atoms, 140 k-points) and 24 s (44 atoms, 72 k-points) on 16 vCPUs (Intel Xeon).", "r²SCAN single point (22 atoms, 112 k-points): 36 s on 4 vCPUs (Intel Xeon).", "r²SCAN single point with band energies, 9 runs: from 6 s (22 atoms, 36 k-points, bands at 34 k-points) to 97 s (44 atoms, 32 k-points, bands at 73 k-points) on 16 vCPUs, summing to 5.5 min.", "r²SCAN single point with band energies, 4 runs (22 atoms): from 13 s (36 k-points, bands at 16 k-points) to 26 s (30 k-points, bands at 7 k-points) on 4 vCPUs (Intel Xeon), summing to 89 s.", "r²SCAN single point with Berry-phase polarisation, 41 runs (44 atoms, 40 k-points): 10 to 60 s each on 16 vCPUs, summing to 19 min.", "The learned potential PET-OMat, screening of polarisation-switching paths (44 atoms, 6 paths): 93 s on 4 vCPUs (AMD EPYC).", "Together these used 9.3 vCPU-hours."]}}